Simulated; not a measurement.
{"formula": "SrBi2Ta2O9", "space_group": "Cmc2_1", "property": "orbital make-up of the electronic states", "method": {"name": "r²SCAN+rVV10, with Löwdin's projections of the states", "program": "our DFT code", "known_error": "In our tests on 61 crystals, our DFT code and VASP agreed within 0.05 eV on a centre and 1 point on a share nine times in ten, but another choice of orbitals often changes a share by 10 to 60% of itself, and typically moves a centre by 0.1 eV, or by 0.3 for an early metal's d and 0.7 for a metal's p."}, "notes": ["Our DFT code projects the states on free atoms' orbitals, made orthogonal by Löwdin's method, and our own script averages over energy, so counts and shares are approximate.", "A shell's centre is the mean energy of the middle 80% of its filled states, over all its element's atoms, and its marks are the means around their 10% and 90% points. Its count includes its share of the bonds, so a formally empty shell has one too.", "What a shell has below the lowest energy that is counted, as in the 2s bands of N, O and F, is left out, so its count can be short.", "Energies are from the valence-band top, and states are counted down to −12 eV, or −17 for Bi 6s. A shell may have gaps between its marks, so its centre is a mean and needn't be a level. Weight in a distant band can pull a mark far out, and the centre too.", "The shares of the highest filled and the lowest empty state are means over any states that are degenerate with them. Those within 0.3 eV can differ, since a flatter band nearby can outweigh that state.", "The rest of the states lies in shells that aren't named, such as most elements' outer s, or in no orbital, as between the atoms. Most metals' empty p shells aren't projected on, so their neighbours' counts and shares take in part of that weight.", "The empty d shell of Sr is projected on for the shares, and not for the counts.", "The d shell of Sr is wide enough to take in part of the neighbours' states, so its weight in the filled states can be too high.", "These states are calculated without spin–orbit coupling, which would split Bi 6p and Ta 5d.", "The remaining notes are on the crystal's structure and ground state.", "A crystal with this formula and space group has been made, but this one began from another, predicted structure, and needn't have the same arrangement of atoms.", "Without spin–orbit coupling, a wide gap in r²SCAN+rVV10 of an oxide of Bi is typically within about 10% of the measured edge of absorption.", "With spin–orbit coupling a gap in r²SCAN+rVV10 is usually too narrow, so it needn't be nearer the real one than the gap without."], "caution": "The crystal's structure or ground state is in some doubt; see the notes after the results.", "values": {"filled_shells": {"Bi 6s": {"electrons_per_atom": 1.6, "centre_eV": -8.39, "lower_mark_eV": -10.2, "upper_mark_eV": -1.7}, "Bi 6p": {"electrons_per_atom": 1.4, "centre_eV": -3.5, "lower_mark_eV": -5.0, "upper_mark_eV": -1.4}, "Ta 5d": {"electrons_per_atom": 2.3, "centre_eV": -3.7, "lower_mark_eV": -5.2, "upper_mark_eV": -2.0}, "O 2p": {"electrons_per_atom": 5.0, "centre_eV": -2.34, "lower_mark_eV": -4.7, "upper_mark_eV": -0.6}}, "shares_within_0.3_eV_of_the_valence_band_top_percent": {"O 2p": 96, "Sr 4d": 1, "the rest": 1}, "shares_within_0.3_eV_of_the_conduction_band_bottom_percent": {"Bi 6p": 67, "O 2p": 16, "Ta 5d": 2, "Bi 6s": 2, "the rest": 13}, "shares_of_the_highest_filled_state_percent": {"O 2p": 99, "the rest": 1}, "shares_of_the_lowest_empty_state_percent": {"Bi 6p": 67, "O 2p": 16, "Ta 5d": 2, "Bi 6s": 1, "the rest": 14}}, "structure": {"cell": {"a": 30, "b": 5.529, "c": 5.512}, "sites": [["Sr", "4a", 0, 0.2452, 0], ["Bi", "8b", 0.1978, 0.2712, 0.564], ["Ta", "8b", 0.0691, 0.2536, 0.5001], ["O", "4a", 0, 0.2089, 0.5018], ["O", "8b", 0.0556, 0.5009, 0.7503], ["O", "8b", 0.0685, -0.0011, 0.2522], ["O", "8b", 0.131, 0.324, 0.5017], ["O", "8b", 0.2154, 0.39, 0.2151]], "relaxed_in": "r²SCAN+rVV10", "starting_structure": "a calculated one from the Materials Project"}, "ground_state": {"method": "r²SCAN+rVV10", "program": "our DFT code", "energy_above_hull_meV_per_atom": 120, "magnetic_order": "none"}, "notes_on_the_results": {"notes": ["The remaining notes are on the crystal's structure and ground state.", "The crystal's relaxation moved far from the starting structure.", "The crystal lies 120 meV per atom above another structure of this formula, a measured one (COD 1525918) in space group Cmc2_1 too but with its atoms arranged differently."]}, "run_times": {"this_property": ["Our DFT code, r²SCAN+rVV10 single point with density of states, 2 runs (28 atoms, 5×5×5 k-mesh, 10×10×10 k-mesh for the density of states): 3.0 to 3.1 min each on 16 vCPUs (AMD EPYC).", "Of these, the runs added for the analysis of the shells (methods run: r²SCAN+rVV10) used 48 vCPU-minutes.", "Of these, the runs added for the analysis of the band edges (methods run: r²SCAN+rVV10) used 49 vCPU-minutes.", "A calculation may also rest on runs that weren't added for it."]}}